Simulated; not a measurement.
{"formula": "K3YNp2Te6", "space_group": "C2/m", "property": "relaxed structure and formation energy", "method": {"name": "r²SCAN+rVV10", "program": "dft", "known_error": "On compounds of Pa to Cm in our tests, with or without rVV10, it missed over 50 measured formation enthalpies by 0.07 to 0.08 eV per atom and 147 volumes by 2.2% on average."}, "notes": ["A learned potential took the relaxation's first steps, and DFT finished it. No distortion of lower symmetry was looked for, except any that an order of spins or orbitals brings, so the crystal may be unstable against one.", "The values with spin–orbit coupling rest on a further run, with no atom moved and the spins started along c. All the others leave it out. With Pa to Cm we haven't tested the coupling's effect on the formation energy against measurement, and it can differ much between functionals and between programs.", "The hull is built from a list of measured and predicted phases of these elements, in the same method. Most of those were relaxed by a learned potential and then loosely by DFT, which in a few left the potential's cell as it was.", "In our tests the cohesive energies of 22 transition metals missed by 0.4 eV per atom on average, and a compound carries its elements' errors in proportion.", "In our tests the cohesive energies of Th to Cm missed by up to 1 eV per atom.", "A label such as K1 counts that element's sites, in the structure's order.", "The formation energy is relative to bcc K, hcp Y (ferromagnetic in r²SCAN+rVV10, unlike the real metal; the moments lower that metal by about 40 meV per Y atom), α-Np and trigonal Te.", "Our list of phases has no other structure of this formula, so none was compared.", "A partly filled 5f shell has several states in r²SCAN, and a calculation can end in one that is up to 0.1 eV per atom above the lowest, with another gap and another ranking of the magnetic orders.", "The moments on neptunium are the spins alone, without the orbital moment, which opposes the spin and is usually as large or larger. The real moments on neptunium, and their order, may be quite different, or they may vanish.", "Neptunium has no stable isotope, so this crystal is radioactive.", "Its gap is called direct or indirect in the zone of the magnetic cell, which is twice as large as the crystal's primitive cell and folds its bands.", "With moments on an open 5f shell, the gap in r²SCAN+rVV10 was typically one to two thirds of HSE06's in our tests, both without spin–orbit coupling, which may narrow them.", "With spin–orbit coupling a gap in r²SCAN+rVV10 is usually too narrow, so it needn't be nearer the real one than the gap without.", "r²SCAN+rVV10 can choose the wrong magnetic order, or give one to a crystal that really has none."], "caution": "Some of these results are doubtful; see the notes after them.", "values": {"formation_energy_eV_per_atom": -1.51, "energy_above_hull_meV_per_atom": 0, "cohesive_energy_eV_per_atom": 4.17, "band_gap_eV": 1.18, "gap_is_direct": false, "least_direct_gap_eV": 1.28, "density_g_per_cm3": 5.52, "volume_Å3_per_atom": 36.22, "magnetic_order": "antiferromagnetic", "kind_of_order_is_decided_in_this_method": true, "net_moment_μB_per_formula_unit": 0.0, "formation_energy_with_spin_orbit_eV_per_atom": -1.469, "band_gap_with_spin_orbit_eV": 0.89, "dimensions_of_bonding": 3, "is_polar": false, "nearest_neighbours_Å": {"Y–Te": 3.11, "Np–Te": 3.17, "K–Te": 3.48}, "neighbours": {"K1": "6 Te (4 at 3.48 and 2 at 3.53 Å) [KTe₆ octahedron, angles 80 to 100°]", "K2": "6 Te (2 at 3.48, 2 at 3.49 and 2 at 3.51 Å) [KTe₆ octahedron, angles 80 to 99°]", "Y": "6 Te at 3.11 Å [YTe₆ octahedron]", "Np": "6 Te at 3.17 Å [NpTe₆ octahedron, angles 86 to 93°]", "Te1": "1 Y at 3.11 Å, 2 Np at 3.17 Å and 3 K (2 at 3.49 and 1 at 3.53 Å)", "Te2": "1 Y at 3.11 Å, 2 Np at 3.17 Å and 3 K (2 at 3.48 and 1 at 3.51 Å)"}, "lowest_mixture_of_other_formulas": [{"formula": "KNpTe2", "space_group": "R-3m", "share_of_atoms": 0.667, "formation_energy_eV_per_atom": -1.323, "structure_is_from": "Alexandria"}, {"formula": "KYTe2", "space_group": "R-3m", "share_of_atoms": 0.333, "formation_energy_eV_per_atom": -1.666, "structure_is_from": "the Materials Project"}]}, "structure": {"cell": {"a": 7.867, "b": 13.653, "c": 8.512, "beta": 108.05}, "sites": [["K", "2a", 0, 0, 0], ["K", "4g", 0, 0.3314, 0], ["Y", "2d", 0, 0.5, 0.5], ["Np", "4h", 0, 0.1662, 0.5], ["Te", "4i", 0.2445, 0, 0.7157], ["Te", "8j", 0.235, 0.3364, 0.7149]], "relaxed_in": "r²SCAN+rVV10", "before_relaxation": {"source": "a calculated one from the Alexandria database", "space_group": "C2/m", "cell": {"a": 7.869, "b": 13.631, "c": 8.638, "beta": 107.68}, "sites": [["K", "2a", 0, 0, 0], ["K", "4g", 0, 0.333, 0], ["Y", "2d", 0, 0.5, 0.5], ["Np", "4h", 0, 0.1667, 0.5], ["Te", "4i", 0.2393, 0, 0.7098], ["Te", "8j", 0.2353, 0.3347, 0.71]]}}, "notes_on_the_results": {"notes": ["Through its 6 Te, Y shares edges with 6 Np. Through its 6 Te, Np shares edges with 3 Y and 3 Np. That count leaves out K.", "In its magnetic order, a distortion strains the crystal by up to 0.2%, which is averaged out in the structure that is given.", "Its band edges weren't searched for again with spin–orbit coupling, so its gap with that may be too wide."]}, "run_times": {"relaxation_and_ground_state": ["The learned potential PET-OMat, first guess at the structure, which DFT may not use (12 atoms): 10 s on 4 vCPUs (AMD EPYC).", "r²SCAN+rVV10 single point, 3 runs (12 atoms, spin-polarised): from 75 s to 3.1 min (both of those: 30 k-points, light settings) on 4 vCPUs (Intel Xeon), summing to 6.2 min.", "r²SCAN+rVV10 single point, 17 runs (spin-polarised): from 23 s (24 atoms, 18 k-points, light settings) to 9.5 min (24 atoms, 48 k-points) on 16 vCPUs, summing to 24 min.", "r²SCAN+rVV10 relaxation, with its SCF unconverged, 3 runs (12 atoms, spin-polarised): from 5.2 min (45 k-points, 5 steps) to 10 min (144 k-points, 3 steps) on 16 vCPUs (Intel Xeon), summing to 22 min.", "r²SCAN+rVV10 relaxation, 6 runs (spin-polarised): from 4.3 min (24 atoms, 12 k-points, 6 steps) to 20 min (12 atoms, 45 k-points, 10 steps) on 16 vCPUs (Intel Xeon), summing to 69 min.", "r²SCAN+rVV10 relaxation, 5 runs (spin-polarised): from 6.8 min (24 atoms, 48 k-points, 2 steps) to 26 min (24 atoms, 18 k-points, 6 steps) on 32 vCPUs (Intel Xeon), summing to 73 min.", "r²SCAN+rVV10 single point with band energies, 3 runs (24 atoms, spin-polarised): from 2.7 min (12 k-points, bands at 12 k-points) to 9.8 min (72 k-points, bands at 68 k-points) on 16 vCPUs (Intel Xeon), summing to 22 min.", "r²SCAN+rVV10+SOC single point with band energies (24 atoms, 12 k-points, bands at 12 k-points): 21 min on 16 vCPUs (Intel Xeon).", "Together these used 82 vCPU-hours."]}}